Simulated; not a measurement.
{"formula": "Na6O(SeO4)2", "space_group": "Fm-3m", "property": "effective masses", "method": {"name": "r²SCAN without spin–orbit coupling or phonons, as the bare bands' conductivity masses, averaged over each edge's carriers at 300 K", "program": "The DFT code and BoltzTraP2 26.3.1", "known_error": "We have no test on bands as narrow as its holes', whose masses depend strongly on the functional, and whose real carriers often hop as small polarons, while in our tests the electrons' masses of 12 semiconductors were 8% off HSE06's."}, "notes": ["The distance to the next band is the least at one k-point, among the states within 0.1 eV of the edge.", "Values are capped at 50 mₑ. A heavier mass is only rough, and the interpolation's noise can make it far too light.", "The remaining notes are on the crystal's structure and ground state.", "The gap in r²SCAN is typically 20 to 30% too narrow, by our tests."], "caution": "The crystal's structure or ground state is in some doubt; see the notes after the results.", "values": {"electron_mass_mₑ": 0.52, "electron_density_of_states_mass_mₑ": 0.51, "effective_density_of_conduction_states_at_300_K_per_cm3": 9.1e+18, "conduction_bottom_at": "Γ", "distance_to_the_next_conduction_band_eV": 2.24, "hole_mass_mₑ": "over 50", "hole_density_of_states_mass_mₑ": "over 50", "valence_top_at": "X", "distance_to_the_next_valence_band_eV": 0.0}, "structure": {"cell": {"a": 9.894}, "sites": [["Na", "24e", 0.2369, 0, 0], ["Se", "8c", 0.25, 0.25, 0.25], ["O", "4a", 0, 0, 0], ["O", "32f", 0.346, 0.346, 0.346]], "relaxed_in": "r²SCAN", "starting_structure": "a calculated one from the Open Quantum Materials Database"}, "ground_state": {"method": "r²SCAN", "program": "dft", "energy_above_hull_meV_per_atom": 14, "magnetic_order": "none"}, "notes_on_the_results": {"notes": ["Holes, whose edge lies at X: 140 mₑ in all directions. Their density-of-states mass, with all bands and valleys, is 67 mₑ. Two bands meet at the edge, to within 5 meV.", "The remaining notes are on the crystal's structure and ground state.", "Another structure of this formula, one from the Materials Project in space group Pnma, lies 11 meV per atom below the crystal."]}, "run_times": {"this_property": ["r²SCAN single point with band energies, 3 runs (17 atoms, 4×4×4 k-mesh): from 5 s (bands at 1 k-point) to 8 s (bands at 16 k-points) on 4 vCPUs (AMD EPYC), summing to 20 s.", "r²SCAN single point with band energies, 3 runs (17 atoms, 4×4×4 k-mesh): from 3 s (bands at 56 k-points) to 32 s (bands at 320 k-points) on 16 vCPUs, summing to 56 s.", "BoltzTraP2, band interpolation and Boltzmann transport (17 atoms, 4 bands, 56 irreducible k-points): 4 s on 4 vCPUs (AMD EPYC).", "Together these used 17 vCPU-minutes."]}}